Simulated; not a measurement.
{"formula": "ZrPd2Zn3", "space_group": "P6/mmm", "property": "Bader charges", "method": {"name": "r²SCAN, with Bader's analysis of the density", "program": "our DFT code", "known_error": "In our tests on over 100 crystals, our DFT code's and VASP's mean charges of an element differed by 0.01 e in the median, and by about 0.3 e at most, in perchlorates, where our DFT code's match a calculation with all the electrons."}, "notes": ["A Bader charge is not an oxidation state: in a salt it's usually smaller, and in an alloy it also counts how the atoms share the space.", "Our own script averages the atoms' charges, and gives any maximum of the density on a bond between two like atoms of a non-metal or metalloid to those atoms.", "Electrons between the atoms, as in an electride, count as an atom's unless the density has a maximum there."], "values": {"mean_charges_e": {"Zr": 1.63, "Pd": -0.9, "Zn": 0.06}, "mean_basin_volumes_Å3": {"Zr": 16.3, "Pd": 18.4, "Zn": 14.0}}, "structure": {"cell": {"a": 5.043, "c": 4.32}, "sites": [["Zr", "1a", 0, 0, 0], ["Pd", "2c", "1/3", "2/3", 0], ["Zn", "3g", 0.5, 0, 0.5]], "relaxed_in": "r²SCAN", "starting_structure": "a calculated one from the Alexandria database"}, "ground_state": {"method": "r²SCAN", "program": "our DFT code", "energy_above_hull_meV_per_atom": 17, "magnetic_order": "none"}, "run_times": {"this_property": ["Our DFT code, r²SCAN single point with Bader charges (6 atoms, 1,200 k-points): 19 s on 4 vCPUs (AMD EPYC)."]}}